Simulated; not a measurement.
{"formula": "Sc2Cr3Si4", "space_group": "P2_1/c", "property": "magnetic ground state among collinear orders", "method": {"name": "r²SCAN", "program": "dft", "known_error": "On metals of V to Ni other than oxides and halides in our tests, it told rightly whether a magnet has a net moment or is an antiferromagnet in 82 of 96, made strong magnets' net moments 14% too large on average, and gave moments to 13 of 22 that have no magnetic order. Its competing phases and elements may have used any of our builds. Put on one zero, their energies agreed within 0.13 meV per atom in nine of ten, but about one magnetic run in fifty ended in another state."}, "notes": ["The moments are spins alone, and a site's is that within a sphere whose radius is about 0.4 of its atom's shortest bond.", "A label such as Cr1 counts that element's sites, in the structure's order.", "Moments that are too large can reverse the polarisation's sign, as they do in iron.", "In our tests r²SCAN made most magnetic metals' net moments too large, a few by over half. A weak moment can be several times too large, and even a large one may not be real."], "caution": "Some of these results are doubtful; see the notes after them.", "values": {"magnetic_order": "ferromagnetic", "kind_of_order_is_decided_in_this_method": true, "net_moment_μB_per_formula_unit": 2.12, "magnetisation_T": 0.19, "site_moments_μB": {"Sc": -0.19, "Cr1": 1.94, "Cr2": 0.47, "Si1": -0.06, "Si2": -0.04}, "spin_polarisation_at_fermi_level_percent": -14, "list_of_orders": [{"order": "parallel spins", "energy_meV_per_magnetic_atom": 0}, {"order": "spins opposed in 1/4 of the Cr1–Cr2 pairs at 2.86 Å, none of the Cr2–Cr2 pairs at 4.28 Å and none at 4.30 Å", "energy_meV_per_magnetic_atom": 19.9}, {"order": "spins opposed in none of the Cr1–Cr2 pairs at 2.86 Å, all of the Cr2–Cr2 pairs at 4.28 Å and none at 4.30 Å (0.8 to 2.0 μB on Cr)", "energy_meV_per_magnetic_atom": 42}, {"order": "spins opposed in all of the Cr1–Cr2 pairs at 2.86 Å, all of the Cr2–Cr2 pairs at 4.28 Å and none at 4.30 Å (0.7 to 1.8 μB on Cr)", "energy_meV_per_magnetic_atom": 250}]}, "structure": {"cell": {"a": 6.501, "b": 6.499, "c": 6.387, "beta": 109.63}, "sites": [["Sc", "4e", 0.3121, 0.1687, 0.4422], ["Cr", "2a", 0, 0, 0], ["Cr", "4e", 0.2521, 0.6652, 0.2497], ["Si", "4e", 0.0029, 0.6337, 0.8695], ["Si", "4e", 0.4085, 0.5444, 0.6312]], "relaxed_in": "r²SCAN", "starting_structure": "a calculated one from the Alexandria database"}, "ground_state": {"method": "r²SCAN", "program": "dft", "energy_above_hull_meV_per_atom": 0}, "notes_on_the_results": {"notes": ["By their coarse meshes of k-points, the list's energies can be several meV off.", "The polarisation is averaged over about 0.1 eV, and is negative since it favours the minority spin.", "This is the lowest state found from 16 collinear starts. The list's distances and energies, per magnetic atom, are from rougher runs with fewer k-points, on the structure relaxed from parallel spins. With the two compared states relaxed and with the full k-points, the best other state lies 10.4 meV per magnetic atom higher. The list leaves out further states, from +52 up. The atoms that count as magnetic here are 1/3 of the Cr.", "By our own fit to the orders' energies, the couplings compete. So a non-collinear order, which this search leaves out, may be lower.", "It isn't a half-metal: the majority spin has a gap of 0.18 eV, but the Fermi level lies 0.12 eV above it."]}}